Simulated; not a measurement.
{"formula": "La4Ti3O12", "space_group": "P-1", "property": "orbital make-up of the electronic states", "method": {"name": "r²SCAN, with Löwdin's projections of the states", "program": "our DFT code", "known_error": "In our tests on 61 crystals, our DFT code and VASP agreed within 0.05 eV on a centre and 1 point on a share nine times in ten, but another choice of orbitals often changes a share by 10 to 60% of itself, and typically moves a centre by 0.1 eV, or by 0.3 for an early metal's d and 0.7 for a metal's p."}, "notes": ["Our DFT code projects the states on free atoms' orbitals, made orthogonal by Löwdin's method, and our own script averages over energy, so counts and shares are approximate.", "A shell's centre is the mean energy of the middle 80% of its filled states, over all its element's atoms, and its marks are the means around their 10% and 90% points. Its count includes its share of the bonds, so a formally empty shell has one too.", "What a shell has below the lowest energy that is counted, as in the 2s bands of N, O and F, is left out, so its count can be short.", "Energies are from the valence-band top, and states are counted down to −12 eV. A shell may have gaps between its marks, so its centre is a mean and needn't be a level. Weight in a distant band can pull a mark far out, and the centre too.", "The shares of the highest filled and the lowest empty state are means over any states that are degenerate with them. Those within 0.3 eV can differ, since a flatter band nearby can outweigh that state.", "The rest of the states lies in shells that aren't named, such as most elements' outer s, or in no orbital, as between the atoms. Most metals' empty p shells aren't projected on, so their neighbours' counts and shares take in part of that weight.", "The d shell of La is wide enough to take in part of the neighbours' states, so its weight in the filled states can be too high.", "The f shell of La is empty in the free atom, so its count is mixed in from other states, and its weight in the filled states depends much on the projection.", "r²SCAN puts the empty f levels of La too low, so their share of the lowest empty states can be too high.", "The remaining notes are on the crystal's structure and ground state.", "In a wide-gap oxide of Ti, V, Nb, Ta, Mo or W, the gap in r²SCAN is typically 0 to 15% below the measured edge of absorption, by our tests."], "caution": "The crystal's structure or ground state is in some doubt; see the notes after the results.", "values": {"filled_shells": {"La 5d": {"electrons_per_atom": 1.1, "centre_eV": -2.28, "lower_mark_eV": -3.4, "upper_mark_eV": -0.7}, "La 4f": {"electrons_per_atom": 0.2, "centre_eV": -1.32, "lower_mark_eV": -2.8, "upper_mark_eV": -0.3}, "Ti 3d": {"electrons_per_atom": 2.0, "centre_eV": -2.65, "lower_mark_eV": -3.5, "upper_mark_eV": -1.3}, "O 2p": {"electrons_per_atom": 4.8, "centre_eV": -1.8, "lower_mark_eV": -3.3, "upper_mark_eV": -0.4}}, "shares_within_0.3_eV_of_the_valence_band_top_percent": {"O 2p": 90, "La 5d": 2, "La 4f": 2, "Ti 3d": 1, "the rest": 4}, "shares_within_0.3_eV_of_the_conduction_band_bottom_percent": {"Ti 3d": 78, "O 2p": 11, "La 5d": 5, "La 4f": 4, "the rest": 3}, "shares_of_the_highest_filled_state_percent": {"O 2p": 91, "La 4f": 3, "La 5d": 2, "Ti 3d": 1, "the rest": 4}, "shares_of_the_lowest_empty_state_percent": {"Ti 3d": 79, "O 2p": 9, "La 5d": 7, "La 4f": 4, "the rest": 3}}, "structure": {"cell": {"a": 6.61, "b": 6.681, "c": 13.215, "alpha": 98.2, "beta": 106.59, "gamma": 95.75}, "sites": [["La", "2i", 0.1134, 0.1314, 0.4108], ["La", "2i", 0.2392, 0.4113, 0.6923], ["La", "2i", 0.2099, 0.396, 0.1767], ["La", "2i", 0.3754, 0.7203, 0.9631], ["Ti", "2i", 0.0468, 0.1607, 0.888], ["Ti", "2i", 0.3188, 0.6389, 0.4418], ["Ti", "2i", 0.505, 0.9822, 0.7021], ["O", "2i", 0.0385, 0.7621, 0.9965], ["O", "2i", 0.0926, 0.4039, 0.8445], ["O", "2i", 0.1031, 0.4291, 0.3377], ["O", "2i", 0.094, 0.7804, 0.4552], ["O", "2i", 0.1673, 0.0225, 0.2211], ["O", "2i", 0.2381, 0.0565, 0.6832], ["O", "2i", 0.4513, 0.5454, 0.1058], ["O", "2i", 0.342, 0.441, 0.5333], ["O", "2i", 0.2976, 0.0696, 0.9363], ["O", "2i", 0.3949, 0.7249, 0.3204], ["O", "2i", 0.455, 0.7601, 0.7703], ["O", "2i", 0.494, 0.1438, 0.4256]], "relaxed_in": "r²SCAN", "starting_structure": "a guess, made by putting other elements into a known structure and scaling its cell"}, "ground_state": {"method": "r²SCAN", "program": "our DFT code", "energy_above_hull_meV_per_atom": 101, "magnetic_order": "none"}, "notes_on_the_results": {"notes": ["The remaining notes are on the crystal's structure and ground state.", "The crystal's relaxation moved far from the starting structure.", "Another structure of this formula, a measured one (COD 1526720) in space group R-3, lies 92 meV per atom below the crystal."]}, "run_times": {"this_property": ["Our DFT code, r²SCAN single point with density of states (38 atoms, 48 k-points, 405-point k-mesh for the density of states): 4.7 min on 16 vCPUs (AMD EPYC)."]}}